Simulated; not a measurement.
{"formula": "CsHgPuSe3", "space_group": "Cmcm", "property": "relaxed structure and formation energy", "method": {"name": "r²SCAN+rVV10", "program": "dft", "known_error": "On compounds of Pa to Cm in our tests, with or without rVV10, it missed over 50 measured formation enthalpies by 0.07 to 0.08 eV per atom and 147 volumes by 2.2% on average."}, "notes": ["A learned potential took the relaxation's first steps, and DFT finished it. No distortion of lower symmetry was looked for, except any that an order of spins or orbitals brings, so the crystal may be unstable against one.", "The values with spin–orbit coupling rest on a further run, with no atom moved and the spins started along c. All the others leave it out. With Pa to Cm we haven't tested the coupling's effect on the formation energy against measurement, and it can differ much between functionals and between programs.", "The hull is built from a list of measured and predicted phases of these elements, in the same method. Most of those were relaxed by a learned potential and then loosely by DFT, which in a few left the potential's cell as it was.", "In our tests the cohesive energies of Th to Cm missed by up to 1 eV per atom.", "The density takes Pu's mass number as 244.", "A label such as Se1 counts that element's sites, in the structure's order.", "Our list of phases has no other structure of this formula, so none was compared.", "A partly filled 5f shell has several states in r²SCAN, and a calculation can end in one that is up to 0.1 eV per atom above the lowest, with another gap and another ranking of the magnetic orders.", "The moments on plutonium are the spins alone, without the orbital moment, which opposes the spin and is usually as large or larger. The real moments on plutonium, and their order, may be quite different, or they may vanish. With five 5f electrons plutonium's real moment is about 1 μB at most, and with six it is zero, so a larger spin here doesn't mean a larger real moment.", "Plutonium has no stable isotope, so this crystal is radioactive.", "r²SCAN+rVV10 can choose the wrong magnetic order, or give one to a crystal that really has none."], "caution": "Some of these results are doubtful; see the notes after them.", "values": {"formation_energy_eV_per_atom": -1.345, "energy_above_hull_meV_per_atom": 0, "cohesive_energy_eV_per_atom": 3.57, "band_gap_eV": 0.6, "gap_is_direct": false, "least_direct_gap_eV": 0.79, "density_g_per_cm3": 7.11, "volume_Å3_per_atom": 31.72, "magnetic_order": "ferromagnetic", "kind_of_order_is_decided_in_this_method": false, "net_moment_μB_per_formula_unit": 5.0, "formation_energy_with_spin_orbit_eV_per_atom": -1.336, "band_gap_with_spin_orbit_eV": 0.6, "dimensions_of_bonding": 3, "is_polar": false, "nearest_neighbours_Å": {"Hg–Se": 2.6, "Pu–Se": 2.95, "Cs–Se": 3.59}, "neighbours": {"Cs": "8 Se (2 at 3.59, 4 at 3.78 and 2 at 3.79 Å)", "Hg": "4 Se (2 at 2.60 and 2 at 2.76 Å) [HgSe₄ tetrahedron, angles 103 to 124°]", "Pu": "6 Se (4 at 2.95 and 2 at 2.96 Å) [PuSe₆ octahedron, angles 86 to 94°]", "Se1": "2 Hg at 2.76 Å, 2 Pu at 2.96 Å and 2 Cs at 3.59 Å", "Se2": "1 Hg at 2.60 Å, 2 Pu at 2.95 Å and 3 Cs (2 at 3.78 and 1 at 3.79 Å)"}, "shortest_distances_of_other_pairs_Å": {"Hg–Pu": 3.61, "Cs–Hg": 3.95}, "lowest_mixture_of_other_formulas": [{"formula": "Cs2Hg3Se4", "space_group": "Ibam", "share_of_atoms": 0.5, "formation_energy_eV_per_atom": -0.754, "structure_is_from": "the Materials Project"}, {"formula": "Pu2Se3", "space_group": "Pnma", "share_of_atoms": 0.278, "formation_energy_eV_per_atom": -1.929, "structure_is_from": "the Materials Project"}, {"formula": "CsPuSe2", "space_group": "P6_3/mmc", "share_of_atoms": 0.222, "formation_energy_eV_per_atom": -1.832, "structure_is_from": "Alexandria"}], "energy_above_that_mixture_meV_per_atom": -25}, "structure": {"cell": {"a": 4.316, "b": 15.777, "c": 11.178}, "sites": [["Cs", "4c", 0, 0.2563, 0.25], ["Hg", "4c", 0, 0.547, 0.25], ["Pu", "4a", 0, 0, 0], ["Se", "4c", 0, 0.9382, 0.25], ["Se", "8f", 0, 0.3761, 0.5444]], "relaxed_in": "r²SCAN+rVV10", "before_relaxation": {"source": "a calculated one, made by putting other elements into a structure from the Materials Project or the Crystallography Open Database and relaxing it with the learned potential PET-OMat", "space_group": "Cmcm", "cell": {"a": 4.414, "b": 16.169, "c": 11.171}, "sites": [["Cs", "4c", 0, 0.2536, 0.25], ["Hg", "4c", 0, 0.5411, 0.25], ["Pu", "4a", 0, 0, 0], ["Se", "4c", 0, 0.937, 0.25], ["Se", "8f", 0, 0.3819, 0.5422]]}}, "notes_on_the_results": {"notes": ["Through its 4 Se, Hg shares edges with 4 Pu, and corners with 2 Hg (Hg–Se–Hg 103°). Through its 6 Se, Pu shares edges with 4 Hg and 2 Pu, and corners with 2 Pu (Pu–Se–Pu 142°). That count leaves out Cs.", "The formation energy is relative to bcc Cs, solid Hg, distorted δ-Pu (not its usual form, antiferromagnetic in r²SCAN+rVV10, unlike the real metal) and trigonal Se.", "The relaxed crystal is itself among the listed phases, one built by analogy with a form of CsCeHgSe₃.", "The magnetic order is undecided, since the lowest states are too close to rank with confidence.", "The band gap is indirect, from Γ to a point near k = (0.45, 0, 0). Both edges of the gap belong to the majority spin. The least direct gap within one spin lies at a point near k = (0.45, 0, 0). r²SCAN puts the filled 5f levels of plutonium too high and the empty ones too low, so the real gap may be much wider than r²SCAN's. Here k is in the reciprocal axes of the conventional cell.", "Spin–orbit coupling changes the gap by at most a third, and on average narrows the direct gaps by under a third of the least one, so the bands are taken not to be inverted by it."]}, "run_times": {"relaxation_and_ground_state": ["The learned potential PET-OMat, first guess at the structure, which DFT may not use (12 atoms): 7 s on 4 vCPUs (AMD EPYC).", "r²SCAN+rVV10 single point (12 atoms, 24 k-points, spin-polarised): 2.6 min on 4 vCPUs (Intel Xeon).", "r²SCAN+rVV10 single point, 14 runs (spin-polarised): from 24 s (12 atoms, 80 k-points, light settings) to 1.8 min (24 atoms, 60 k-points) on 16 vCPUs, summing to 13 min.", "r²SCAN+rVV10 relaxation (12 atoms, 81 k-points, spin-polarised, 7 steps): 2.8 min on 16 vCPUs (AMD EPYC).", "r²SCAN+rVV10 single point with band energies, 3 runs (12 atoms, spin-polarised): from 42 s (120 k-points, bands at 18 k-points) to 85 s (120 k-points, bands at 71 k-points) on 16 vCPUs, summing to 3.3 min.", "r²SCAN+rVV10+SOC single point with band energies, 2 runs (12 atoms, 48 k-points): 6.2 min (bands at 12 k-points) and 14 min (with a search for the band edges over many further k-points) on 16 vCPUs.", "Together these used 11 vCPU-hours."]}}